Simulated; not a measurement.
{"formula": "PdPtAu14", "space_group": "Amm2", "property": "Mössbauer parameters", "of": {"nucleus": "197Au"}, "method": {"name": "r²SCAN", "program": "dft", "known_error": "Those of linear gold(I) were 11 to 38% too small, and those of square-planar gold(III) up to 1.9 mm/s off, most of all where the measured one is near zero."}, "notes": ["Spin–orbit coupling is left out, which can move the gradients at and beside Pt and Au. In our tests it moved some heavy elements' by next to nothing, and Bi's in Bi₂Se₃ by over half."], "caution": "Some of these results are doubtful; see the notes after them.", "structure": {"cell": {"a": 9.553, "b": 5.888, "c": 9.797}, "sites": [["Pd", "2a", 0, 0, 0], ["Pt", "2a", 0, 0, 0.4999], ["Au", "2b", 0.5, 0, 0.1502], ["Au", "2b", 0.5, 0, 0.6504], ["Au", "4c", 0.2478, 0, 0.3251], ["Au", "4c", 0.2487, 0, 0.8256], ["Au", "4d", 0, 0.2493, 0.7506], ["Au", "4e", 0.5, 0.2498, 0.4005], ["Au", "8f", 0.2452, 0.2501, 0.5741]], "relaxed_in": "r²SCAN", "starting_structure": "a calculated one from the Alexandria database"}, "values": {"sites": {"Au1": {"isomer_shift_mm_per_s": null, "quadrupole_splitting_mm_per_s": null}, "Au2": {"isomer_shift_mm_per_s": null, "quadrupole_splitting_mm_per_s": null}, "Au3": {"isomer_shift_mm_per_s": null, "quadrupole_splitting_mm_per_s": -0.35, "Vzz_1e21_V_per_m2": -3.33, "asymmetry": 0.11, "Vzz_axis": "along its bonds to Au and Pt"}, "Au4": {"isomer_shift_mm_per_s": null, "quadrupole_splitting_mm_per_s": -0.15}, "Au5": {"isomer_shift_mm_per_s": null, "quadrupole_splitting_mm_per_s": -0.61, "Vzz_1e21_V_per_m2": -5.48, "asymmetry": 0.53, "Vzz_axis": "towards a neighbouring Pt"}, "Au6": {"isomer_shift_mm_per_s": null, "quadrupole_splitting_mm_per_s": null}, "Au7": {"isomer_shift_mm_per_s": null, "quadrupole_splitting_mm_per_s": -0.3, "Vzz_1e21_V_per_m2": -2.78, "asymmetry": 0.42, "Vzz_axis": "along its bonds to Au and Pt"}}}, "ground_state": {"method": "r²SCAN", "program": "dft", "energy_above_hull_meV_per_atom": 16, "magnetic_order": "none"}, "notes_on_the_results": {"notes": ["The parameters are for atoms at rest. Velocities are for the γ ray of 77.3 keV. The splitting has the sign of eQVzz, for the ground level's tabulated quadrupole moment Q of +547 mb (Stone, IAEA, INDC(NDS)-0833, 2021). A site's number counts its element's sites in the structure's order.", "At Au1 the isomer shift comes out as −0.80 mm/s.", "At Au1 the calculation gives a quadrupole splitting of +0.04 mm/s, from Vzz = +0.38 along b (towards a neighbouring Au) and η = 0.64 (a coarser mesh of k-points changes it by 0.13 mm/s), with Vzz in 10²¹ V/m². The mesh changes the quadrupole splitting by more than its size, so it isn't given as a value.", "At Au2 the isomer shift comes out as −0.82 mm/s.", "At Au2 the calculation gives a quadrupole splitting of +0.08 mm/s, from Vzz = +0.73 along a and η = 0.38 (a coarser mesh of k-points changes it by 0.12 mm/s), with Vzz in 10²¹ V/m². The mesh changes the quadrupole splitting by more than its size, so it isn't given as a value.", "At Au3 the isomer shift comes out as −0.97 mm/s.", "At Au3, a coarser mesh of k-points changes the quadrupole splitting by 0.07 mm/s.", "At Au4 the isomer shift comes out as −0.90 mm/s.", "At Au4, a coarser mesh of k-points changes the quadrupole splitting by 0.07 mm/s.", "So its gradient, in 10²¹ V/m², isn't given as a value: Vzz = −1.37 along its bonds to Au and Pd and η = 0.06.", "At Au5 the isomer shift comes out as −0.47 mm/s.", "At Au6 the isomer shift comes out as −0.81 mm/s.", "At Au6 the calculation gives a quadrupole splitting of +0.07 mm/s, from Vzz = +0.66 along a and η = 0.63 (a coarser mesh of k-points changes it by 0.13 mm/s), with Vzz in 10²¹ V/m². The mesh changes the quadrupole splitting by more than its size, so it isn't given as a value.", "At Au7 the isomer shift comes out as −0.66 mm/s.", "At Au7, a coarser mesh of k-points changes the quadrupole splitting by 0.07 mm/s.", "By Löwdin's projections in the DFT code, Au3's d orbitals hold 9.77 electrons, and dxy + dx²−y² − (dxz + dyz)/2 − dz² is 0.00, with z along the axis of Vzz; Au5's d orbitals hold 9.75 electrons, and dxy + dx²−y² − (dxz + dyz)/2 − dz² is +0.02, with z along the axis of Vzz; Au7's d orbitals hold 9.77 electrons, and dxy + dx²−y² − (dxz + dyz)/2 − dz² is +0.01, with z along the axis of Vzz. These counts move charge from anions to cations, so they compare only between sites with like neighbours, and to about 0.03 electron. A positive imbalance makes Vzz more positive, but uneven p orbitals, which aren't counted, often outweigh it.", "The isomer shift is against a source in Pt, from the density at the nucleus by a straight line that is fitted to the measured shifts of 12 sites. It misses those by nearly a fifth of their range, so the shift isn't given as a value."]}, "run_times": {"this_property": ["r²SCAN single point with electric field gradients (16 atoms, 847 k-points): 46 s on 16 vCPUs (Intel Xeon).", "r²SCAN single point with electric field gradients on a coarser k-mesh as a check (16 atoms, 336 k-points): 1.7 min on 4 vCPUs (Intel Xeon).", "r²SCAN single point (16 atoms, 864 k-points): 2.3 min on 16 vCPUs (Intel Xeon).", "Together these used 56 vCPU-minutes."]}}